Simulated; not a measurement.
{"formula": "Ti2TaGe", "space_group": "P4/mmm", "property": "optical response and colour of a metal", "method": {"name": "r²SCAN", "program": "dft", "known_error": "In our tests on 21 metals, its reflectance near 633 nm missed the measured one by 4 percentage points in the median, but by 19 to 28 in copper, TiN and AuAl₂, and in an earlier test by 38 in VN."}, "notes": ["The spectrum is that of independent particles, without local fields or spin–orbit coupling. The free electrons' damping isn't calculated, but taken as 0.1 eV. The transitions between bands are smeared by 0.1 eV, and their lifetimes, which would smooth peaks and dips, are left out.", "A reflectance is a flat surface's at normal incidence, and the colour is that of its mirror reflection in daylight. They and ε are means over polarisations. The film is free-standing and has that mean ε, and the sunlight is AM1.5G. The sphere is far smaller than the wavelength, and a value for a range is a mean over photon energy.", "The lowest plasmon is taken as the first energy at which ε₁ rises through zero with an ε₂ under 2, or under 5 if that zero is sharp. The strongest peak of energy loss can lie far higher. Over 8 eV ε₁ often grazes zero, so the plasmon can be many eV wide, and another zero could have counted. Its energy hasn't been tested against measurement."], "values": {"unscreened_plasma_energy_of_free_electrons_eV": 3.79, "least_unscreened_plasma_energy_over_polarisations_eV": 3.49, "polarisation_of_plasmon_and_onset": "across c", "lowest_plasmon_eV": 19.35, "interband_onset_eV": null, "reflectance_percent": {"450 nm": 51, "550 nm": 52, "633 nm": 54, "650 nm": 55}, "permittivity_at_633_nm": {"ε1": 3.6, "ε2": 23}, "interband_ε2": {"0.5 eV": 43, "0.75 eV": 48, "1 eV": 36, "1.25 eV": 27, "1.5 eV": 24, "2 eV": 22, "3 eV": 16, "5 eV": 10}, "colour_CIELAB": {"L*": 77, "a*": 1, "b*": 1, "C*": 1}, "sunlight_absorbed_by_an_opaque_piece_percent": 44, "daylight_through_a_10_nm_film_percent": 21, "width_of_hyperbolic_range_eV": 0.0, "absorption_of_a_small_sphere_in_water_um2_per_um3": {"400 to 700 nm": 12, "700 to 1350 nm": 4.7}, "mean_interband_ε2_from_800_to_2500_nm": 35}, "structure": {"cell": {"a": 3.341, "c": 5.858}, "sites": [["Ti", "2g", 0, 0, 0.2601], ["Ta", "1c", 0.5, 0.5, 0], ["Ge", "1d", 0.5, 0.5, 0.5]], "relaxed_in": "r²SCAN", "starting_structure": "a calculated one from the Alexandria database"}, "ground_state": {"method": "r²SCAN", "program": "dft", "energy_above_hull_meV_per_atom": 117, "magnetic_order": "none"}, "notes_on_the_results": {"notes": ["The free electrons' plasma energy is 3.79 eV (3.9 across c and 3.5 along c). The plasmon is given for light polarised across c, where the crystal conducts best. That polarisation's ε₁ first rises through zero at 1.15 eV, but with an ε₂ of 26 that is too damped to count as a plasmon. The lowest zero that is sharp, or has little loss, is the plasmon at 19.35 eV.", "Up to 8 eV, the mean ε₂ of the transitions between bands has a local peak of 15 at 5.4 eV. For light polarised across c, the ε₂ of the transitions between bands is already over 1 at 0.3 eV, the lowest energy that is looked at, so no onset is given. A clear window, in which it stays under 1 just above the plasmon, is looked for only where the plasmon lies under 5 eV.", "At 633 nm, by axis, ε is 6.0 + 24i across c and −1.1 + 20i along c.", "Between 0.5 and 5 eV, a small sphere of it in water absorbs with its most prominent peak at 4.92 eV, where its cross-section for each volume is 48 μm² per μm³ and ε is −0.43 + 8.6i for the polarisation that absorbs most. The sphere's plasmon needs ε₁ near −3.5 and a small ε₂.", "From 0.53 eV to 1.14 eV, ε₁ is negative for one polarisation and positive for another, and that is the widest of several such stretches. But to count as hyperbolic it has to be larger in size than ε₂ in both, and no such range is 0.05 eV wide. Within that stretch it comes nearest at 0.58 eV, where ε is −6.9 + 50i across c and 7.9 + 54i along c."]}, "run_times": {"this_property": ["r²SCAN single point with independent-particle optics (4 atoms, 968 k-points, 484-point k-mesh for the optics, 62 bands, k·p interpolation between the k-points): 42 s on 4 vCPUs (Intel Xeon)."]}}